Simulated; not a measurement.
{"material": "MnAs on 6H-SiC(000-1)", "family": "contacts to silicon carbide", "design": {"semiconductor": "6H-SiC", "face": "(000-1)", "contact": "MnAs"}, "method": "Our DFT code. The contact is strained by up to 7% to fit the semiconductor's face, in up to eight orientations. For each, the learned potential PET-MAD searches where the two crystals end and how their outer atoms lie. Cells are ranked by its interface energy plus its energy for straining 1 nm of the contact. The lowest four, of those within 0.4 J/m² of the lowest, are relaxed in r²SCAN with PAW at 480 eV. Each alternates semiconductor and contact, with no vacuum and two interfaces, which are searched separately. Unless the face is polar, its barrier is the mean of the two. The electrostatic potential in the semiconductor's middle places the bulk's HSE06 band edges against r²SCAN's Fermi level, and the result is the mean over the cells. A cell's k-mesh is shifted to leave out the zone's centre and its other high-symmetry points, so that r²SCAN's narrow gap holds the Fermi level back less. VASP supplied the edges' small steps from the k-mesh to the true extrema, and the valence edge's rise by spin–orbit coupling.", "check_against_measurements": {"summary": "This method failed its comparison with measurements on such contacts. Against 8 published barriers of cleanly laid or reacted contacts on bare 6H-SiC, it was 0.39 eV off (root mean square), and 0.18 eV too high on average. Seven more, on oxygen-covered 3C-SiC, were 0.71 eV too low. Over all 15, the difference between two contacts was 0.51 eV off, which is worse than the 0.41 eV of predicting none, and had the right sign in only 12 of 23 pairs that differ by 0.2 eV or more. Most compounds, and interface energies, are unchecked. The calculated gaps are 0.11 to 0.14 eV under the measured ones in Hara's thesis (Kyoto University). So these values are this method's, and aren't known to be a real contact's.", "properties": {}}, "no_result": "1 of its 1 cells gave no result, as their electrons didn't reach self-consistency, their distances or energies were impossible, or their runs were lost.", "run_times": ["structure search with the learned potential PET-MAD (97 atoms): 573 s on 16 vCPUs (AMD EPYC)."]}